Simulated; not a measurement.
{"formula": "AgAu3Zn8", "space_group": "Fmmm", "property": "orbital make-up of the electronic states", "method": {"name": "r²SCAN, with Löwdin's projections of the states", "program": "our DFT code", "known_error": "In our tests on 61 crystals, our DFT code and VASP agreed within 0.05 eV on a centre and 1 point on a share nine times in ten, but another choice of orbitals often changes a share by 10 to 60% of itself, and typically moves a centre by 0.1 eV, or by 0.3 for an early metal's d and 0.7 for a metal's p."}, "notes": ["Our DFT code projects the states on free atoms' orbitals, made orthogonal by Löwdin's method, and our own script averages over energy, so counts and shares are approximate.", "A shell's centre is the mean energy of the middle 80% of its filled states, over all its element's atoms, and its marks are the means around their 10% and 90% points. Its count includes its share of the bonds, so a formally empty shell has one too.", "In our tests against measurement (in arXiv:1505.05245 and arXiv:2007.11150), r²SCAN put the d states of Zn and Cd 1.6 to 3.2 eV too high.", "Energies are from the Fermi level, and states are counted down to −12 eV, or −17 for Zn 3d. A shell may have gaps between its marks, so its centre is a mean and needn't be a level. Weight in a distant band can pull a mark far out, and the centre too.", "Densities of states are of both spins, and are converged to about 5%, except beside narrow peaks and in dips. Those at the Fermi level are averaged over about 0.1 eV, so beside a steep edge they take in its tail.", "These states are calculated without spin–orbit coupling, which would split Au 5d."], "caution": "Some of these results are doubtful; see the notes after them.", "values": {"filled_shells": {"Ag 4d": {"electrons_per_atom": 9.9, "centre_eV": -5.33, "lower_mark_eV": -6.9, "upper_mark_eV": -4.4}, "Au 5d": {"electrons_per_atom": 9.8, "centre_eV": -5.03, "lower_mark_eV": -7.0, "upper_mark_eV": -3.8}, "Zn 3d": {"electrons_per_atom": 10.0, "centre_eV": -7.54, "lower_mark_eV": -8.0, "upper_mark_eV": -6.7}}, "states_at_the_fermi_level_per_eV_per_atom": 0.31, "mean_states_per_eV_per_atom_in_ranges_from_the_fermi_level": {"−1.5 to 0 eV": 0.3, "−0.3 to 0 eV": 0.3, "0 to 0.3 eV": 0.3, "0 to 1.5 eV": 0.25}, "shares_at_the_fermi_level_percent": {"Au 5d": 4, "Zn 3d": 1, "Ag 4d": 1, "the rest": 94}, "states_at_the_fermi_level_per_eV_per_atom_of_its_element": {"Ag 4d": 0.032, "Au 5d": 0.053, "Zn 3d": 0.006}}, "structure": {"cell": {"a": 6.279, "b": 8.806, "c": 14.405}, "sites": [["Ag", "4a", 0, 0, 0], ["Au", "4b", 0, 0, 0.5], ["Au", "8f", 0.25, 0.25, 0.25], ["Zn", "16m", 0, 0.2486, 0.4009], ["Zn", "16n", 0.2462, 0, 0.1516]], "relaxed_in": "r²SCAN", "starting_structure": "a calculated one from the Alexandria database"}, "ground_state": {"method": "r²SCAN", "program": "our DFT code", "energy_above_hull_meV_per_atom": 52, "magnetic_order": "none"}, "notes_on_the_results": {"notes": ["Within 1.5 eV of the Fermi level the density of states, per eV and atom and averaged over about 0.1 eV, is highest (0.33) at −1.00 eV. Within 1.5 eV of the Fermi level it is lowest (0.20) at the upper end of that range.", "The rest of the states lies in shells that aren't named, such as most elements' outer s, or in no orbital, as between the atoms. At the Fermi level it is so large that the named shells are a poor description. Most metals' empty p shells aren't projected on, so their neighbours' counts and shares take in part of that weight.", "The remaining notes are on the crystal's structure and ground state.", "The crystal's relaxation began in space group Fmm2 with 12 atoms in the primitive cell, and ended within 0.03 Å of the higher symmetry of space group Fmmm."]}, "run_times": {"this_property": ["Our DFT code, r²SCAN single point with density of states (12 atoms, 8×8×8 k-mesh, 14×14×14 k-mesh for the density of states): 3.0 min on 16 vCPUs (Intel Xeon)."]}}